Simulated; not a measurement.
{"guest": "Pt", "face": "CsCl-type RuSi(110)", "about": "Pt in place of Si, from the face inwards. That bears on whether it gathers at the face of a growing film of RuSi, or is buried in it. The face was cut from the crystal with a = 2.93 Å, with Ru and Si outermost.", "method": "Plane-wave PAW DFT in VASP 6.6.1, with its usual datasets at 450 eV. rev-vdW-DF2 made the structures, from the proposals of the learned potential PET-MAD. RPBE, BEEF-vdW and r²SCAN+rVV10 are single points on those, with all lengths scaled to each one's own lattice. The face is an ideal one, in a small cell with no other defect, and energies are electronic unless they say otherwise. The slab is Ru36Si36, 10.4 Å thick with its lowest 24 atoms held, in a cell of 0.73 nm² by 23.9 Å. Its k-mesh is 3×3 for structures and 4×4 shifted for energies, which are extrapolated from a Gaussian smearing of 0.2 eV, and have a dipole correction. The slab's runs have no spin, and each state was tested for a magnet from one start in rev-vdW-DF2. Against rev-vdW-DF2's, lengths are +0.6% in RPBE, +0.3% in BEEF-vdW, -0.6% in r²SCAN+rVV10. The guest is counted from solid Pt, and the atom that it replaces from solid Si, which needn't be in equilibrium with this compound.", "search": "One Si atom was replaced in each of 3 of its planes. At each site, PET-MAD relaxed 32 starts up to 1.5 Å off the site, and DFT the lowest one or two that stayed within 2.4 Å of it and left the other atoms on theirs. Any structure in which whole planes of the film had slid was set aside, even if lower, since these values are for the unfaulted film. The guest may be lower between the atoms, on top of the face, or where a neighbour has filled the site, none of which is sought here, and nor is any barrier.", "known_errors": ["Our check against measurements, mostly quoted ones, had only lone atoms in pure metals, with no halogen and only two on a lattice site. It added the interstitials' zero-point energies. For the deepest H's energy against the enthalpy of solution in the bulk, in 14 cases (H), rev-vdW-DF2 was off by a mean 0.11 eV (24% of their mean size), and by 21% in the changes between them, which met our mark. The first figure is 42% in RPBE, 52% in BEEF-vdW and 23% in r²SCAN+rVV10. For the face's state against the deepest, beside the enthalpy of segregation, in 15 cases (C, S, Si and H), rev-vdW-DF2 was off by a mean 0.29 eV (23% of their mean size), and by 56% in the changes between them, which missed our mark. The first figure is 25% in RPBE, 25% in BEEF-vdW and 30% in r²SCAN+rVV10. Those on a lattice site were off by 0.70 eV (50%) and 0.75 eV (79%), against measurements that we had marked beforehand as weak.", "In random samples, the differences between a case's states and tops moved by a mean 0.01 eV (1% of their mean size) and at most 0.10 eV, in 174 cases, with two more k-points each way in rev-vdW-DF2. Lone atoms' formation energies then moved by a mean 0.01 eV (1% of their mean size) and at most 0.14 eV, in 171 cases. The Bader charges' grid wasn't tested.", "Our DFT code, a second code with its own datasets, differed on the energies between states and tops by a mean 0.02 eV (1% of their mean size) and at most 0.14 eV, in 122 cases, and in r²SCAN+rVV10 by a mean 0.02 eV (1% of their mean size) and at most 0.15 eV, in 122 cases. It didn't repeat the formation energies.", "On lattice sites, a larger slab moved those differences in rev-vdW-DF2 by a mean 0.11 eV (13% of their mean size) and at most 0.53 eV, in 18 cases, and the formation energies by a mean 0.09 eV (5% of their mean size) and at most 0.59 eV, in 20 cases.", "Between the atoms, a larger slab moved those differences in rev-vdW-DF2 by a mean 0.08 eV (4% of their mean size) and at most 0.37 eV, in 9 cases, and the formation energies by a mean 0.05 eV (4% of their mean size) and at most 0.20 eV, in 9 cases.", "With three times the starts, on the same potential, 1 of 119 states and 1 of 15 tops were new or over 0.05 eV lower."], "sites": [{"site_under_the_outermost_atoms_Å": 0.0, "the_guest_lies": "in the site", "formation_energy_eV": {"rev-vdW-DF2": 1.47, "RPBE": 1.27, "BEEF-vdW": 1.29, "r²SCAN+rVV10": 1.59, "range": "0.32 eV, 23% of their mean size", "signs": "agree"}, "energy_over_that_at_4.2_Å_eV": {"rev-vdW-DF2": -1.04, "RPBE": -1.23, "BEEF-vdW": -1.27, "r²SCAN+rVV10": -1.19, "range": "0.23 eV, 19% of their mean size", "signs": "agree"}, "in_rev-vdW-DF2": {"move_off_the_site_Å": 0.27, "height_over_the_clean_face's_outermost_atoms_Å": 0.27, "nearest_neighbours_Å": {"Si": [2.61, 2.61, 3.18, 3.18], "Ru": [2.7, 2.7, 2.7, 2.7, 2.87, 2.87]}, "bader_charge_e": -0.55, "largest_move_of_a_film_atom_Å": 0.34, "it_and_its_neighbours_Å": "Pt 0.00 0.00 0.27; Si 0.90 -2.45 0.10; Si -0.90 2.45 0.10; Ru 1.59 2.13 -0.20; Ru -1.59 -2.13 -0.20; Ru -2.59 0.62 -0.19; Ru 2.59 -0.62 -0.19; Ru -0.49 1.37 -2.20; Ru 0.49 -1.37 -2.20; Si 1.98 0.70 -2.12; Si -1.98 -0.70 -2.12"}}, {"site_under_the_outermost_atoms_Å": 2.1, "the_guest_lies": "in the site", "formation_energy_eV": {"rev-vdW-DF2": 2.24, "RPBE": 2.24, "BEEF-vdW": 2.32, "r²SCAN+rVV10": 2.51, "range": "0.27 eV, 12% of their mean size", "signs": "agree"}, "energy_over_that_at_4.2_Å_eV": {"rev-vdW-DF2": -0.27, "RPBE": -0.25, "BEEF-vdW": -0.24, "r²SCAN+rVV10": -0.26, "range": "0.03 eV, 12% of their mean size", "signs": "agree"}, "in_rev-vdW-DF2": {"move_off_the_site_Å": 0.01, "height_over_the_clean_face's_outermost_atoms_Å": -2.09, "nearest_neighbours_Å": {"Ru": [2.54, 2.54, 2.6, 2.6, 2.6, 2.6, 2.64, 2.64], "Si": [2.92, 2.92, 2.93, 2.93, 2.94, 2.94]}, "bader_charge_e": -0.42, "largest_move_of_a_film_atom_Å": 0.13, "it_and_its_neighbours_Å": "Pt 0.00 0.00 -2.09; Ru 0.51 -1.47 -0.08; Ru -0.51 1.47 -0.08; Ru -1.49 -2.13 -2.20; Ru 1.49 2.13 -2.20; Ru 2.50 -0.73 -2.20; Ru -2.50 0.73 -2.20; Ru -0.50 1.41 -4.27; Ru 0.50 -1.41 -4.27; Si 1.94 0.68 -0.02; Si -1.94 -0.68 -0.02; Si -0.98 2.76 -2.09; Si 0.98 -2.76 -2.09; Si -1.94 -0.68 -4.18; Si 1.94 0.68 -4.18"}}, {"site_under_the_outermost_atoms_Å": 4.2, "the_guest_lies": "in the site", "formation_energy_eV": {"rev-vdW-DF2": 2.51, "RPBE": 2.5, "BEEF-vdW": 2.56, "r²SCAN+rVV10": 2.77, "range": "0.27 eV, 10% of their mean size", "signs": "agree"}, "in_rev-vdW-DF2": {"move_off_the_site_Å": 0.01, "height_over_the_clean_face's_outermost_atoms_Å": -4.21, "nearest_neighbours_Å": {"Ru": [2.57, 2.57, 2.6, 2.6, 2.61, 2.61, 2.61, 2.61], "Si": [2.92, 2.92, 2.93, 2.93, 2.98, 2.98]}, "bader_charge_e": -0.45, "largest_move_of_a_film_atom_Å": 0.1, "it_and_its_neighbours_Å": "Pt 0.00 0.00 -4.21; Ru 0.49 -1.43 -2.13; Ru -0.49 1.43 -2.13; Ru 2.51 -0.71 -4.22; Ru -2.51 0.71 -4.22; Ru -1.51 -2.12 -4.22; Ru 1.51 2.12 -4.22; Ru 0.50 -1.41 -6.34; Ru -0.50 1.41 -6.34; Si 1.95 0.69 -6.27; Si -1.95 -0.69 -6.27; Si 0.98 -2.76 -4.19; Si -0.98 2.76 -4.19; Si 1.95 0.69 -2.06; Si -1.95 -0.69 -2.06"}}], "run_times": ["rev-vdW-DF2 single points on a crystal at several volumes in VASP, 3 runs (1 to 2 atoms): 353 to 395 s each on 16 vCPUs (AMD EPYC, Intel Xeon).", "RPBE single points on a crystal at several volumes in VASP, 3 runs (1 to 2 atoms): 21 to 31 s each on 16 vCPUs (AMD EPYC).", "BEEF-vdW single points on a crystal at several volumes in VASP, 3 runs (1 to 2 atoms): 395 to 467 s each on 16 vCPUs (AMD EPYC).", "r²SCAN+rVV10 single points on a crystal at several volumes in VASP, 3 runs (1 to 2 atoms): 89 to 367 s each on 16 vCPUs (AMD EPYC).", "a search with the learned potential PET-MAD, 4 runs (72 atoms): 59 to 107 s each on 16 vCPUs (AMD EPYC, Intel Xeon).", "rev-vdW-DF2 relaxation of a slab in VASP, with the learned potential PET-MAD choosing the steps, 6 runs (72 atoms): 981 to 1,774 s each on 16 vCPUs (AMD EPYC, Intel Xeon).", "rev-vdW-DF2 single point on a slab in VASP, with Bader's charges by critic2, 4 runs (72 atoms): 476 to 783 s each on 16 vCPUs (AMD EPYC).", "RPBE, BEEF-vdW and r²SCAN+rVV10 single points on a slab in VASP, 4 runs (72 atoms): 2,195 to 2,935 s each on 16 vCPUs (AMD EPYC, Intel Xeon).", "rev-vdW-DF2 test for spin in VASP, 4 runs (72 atoms): 1,856 to 4,299 s each on 16 vCPUs (AMD EPYC, Intel Xeon)."]}